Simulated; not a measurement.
{"series": "RuCl(CO)2*, on the clean faces of conductors", "what_changes": "the face", "about": "These values are gathered from the members' own records, and the series may have further members that aren't given here. A pair of members is compared in the methods that have both. The methods disagree on it if two put it in opposite orders, each by more than any stated margin, and it's otherwise too close to tell if one is within that margin. Signs are counted likewise. A percentage is null where the mean size is within the margin. Agreement between methods doesn't show that they're right.", "quantities": [{"quantity": "the energy of Ru(solid) + 2 CH4(g) + 2 H2O(g) + HCl(g) → RuCl(CO)2* + 6.5 H2(g), in eV", "methods_and_checks": ["Plane-wave PAW DFT. rev-vdW-DF2 made the structures and vibrations, from starts that learned potentials proposed, and r²SCAN+rVV10, optB88-vdW and RPBE are single points on those structures. optB88-vdW is close kin to rev-vdW-DF2, so their agreement shows little, and RPBE has no dispersion, so it binds large fragments too weakly. A star marks what is adsorbed. Each fragment is alone in its cell on a clean face, where a film that grows is crowded and rough. Energies are electronic, with no zero-point energy unless they say so. Against 9 binding energies of H, O and small molecules on Ru, Rh and Ir, derived from measurements, the mean absolute error was 0.33 eV (29% of the mean size) in rev-vdW-DF2, 0.49 (43%) in r²SCAN+rVV10, 0.33 (29%) in optB88-vdW and 0.29 (25%) in RPBE. In rev-vdW-DF2, all of them were too strong. RPBE's error is mostly that of NH₃ and two alkanes, which it binds too weakly or not at all. In rev-vdW-DF2, 7 differences between them of over 0.2 eV (0.61 on average) were 25% off, and 100% had the right sign. So rev-vdW-DF2 missed our pass mark (0.2 eV and 25%, with differences under 50% off and 85% right in sign). Trends between faces are barely tested. No measured case had a halogen, a precursor or a large ligand, or was on Mo or a compound. In all 26 whole reactions that were checked against tabulated enthalpies (of metal halides, carbonyls and RuO₄), all four methods put the way from the gaseous precursor to the film too far uphill, by a mean 1.6 to 1.9 eV a molecule (47% to 57% of the mean size). Their spread doesn't show this error, and how it's shared among the steps is unknown."], "members": [{"member": "CsCl-type RuSi(110)", "rev-vdW-DF2": 2.04, "r²SCAN+rVV10": 2.32, "optB88-vdW": 1.81, "RPBE": 3.03}, {"member": "Ru(0001)", "rev-vdW-DF2": 1.56, "r²SCAN+rVV10": 1.72, "optB88-vdW": 1.33, "RPBE": 2.77}, {"member": "RuAl(100)", "rev-vdW-DF2": 0.87, "r²SCAN+rVV10": 1.42, "optB88-vdW": 0.51, "RPBE": 1.46}, {"member": "RuAl(110)", "rev-vdW-DF2": 1.23, "r²SCAN+rVV10": 1.3, "optB88-vdW": 1.12, "RPBE": 2.52}], "agreement": {"margin": 0.05, "all methods but RPBE": {"on_each_member's_sign": {"agree": 4, "disagree": 0}, "on_each_pair's_order": {"agree": 5, "disagree": 1}}, "all methods": {"on_each_member's_sign": {"agree": 4, "disagree": 0}, "on_each_pair's_order": {"agree": 5, "disagree": 1}}, "r²SCAN+rVV10 against rev-vdW-DF2": {"on_each_member's_sign": {"agree": 4, "disagree": 0}, "on_each_pair's_order": {"agree": 5, "disagree": 1}, "mean_difference": 0.265, "mean_absolute_difference_as_percent_of_the_mean_size": 18.6, "mean_absolute_difference_in_changes_between_members_as_percent_of_their_mean_size": 40.6}, "optB88-vdW against rev-vdW-DF2": {"on_each_member's_sign": {"agree": 4, "disagree": 0}, "on_each_pair's_order": {"agree": 6, "disagree": 0}, "mean_difference": -0.232, "mean_absolute_difference_as_percent_of_the_mean_size": 16.3, "mean_absolute_difference_in_changes_between_members_as_percent_of_their_mean_size": 19.5}, "RPBE against rev-vdW-DF2": {"on_each_member's_sign": {"agree": 4, "disagree": 0}, "on_each_pair's_order": {"agree": 6, "disagree": 0}, "mean_difference": 1.02, "mean_absolute_difference_as_percent_of_the_mean_size": 71.6, "mean_absolute_difference_in_changes_between_members_as_percent_of_their_mean_size": 60.4}}}]}